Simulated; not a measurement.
{"material": "amorphous Ge₃₅As₃₁Te₃₄", "nominal_atomic_percent": {"As": 31.0, "Ge": 35.0, "Te": 34.0}, "how_its_cells_were_made": "A learned potential (a NEP) cooled 6 melts of about 100 atoms (starting temperature 1200 K) at 0.7 K/ps, under 0.3 GPa, and another, PET-MAD, annealed them. VASP, in r²SCAN+rVV10 without spin, then relaxed each glass's atoms and volume at 0 K. The melts were cooled under a load, which was chosen to bring six trial glasses near their measured densities. So fast a quench leaves more disorder than a real glass has, and the composition may really crystallise or unmix.", "cell": "Number 2 of 6. One cell's values scatter about the glass's.", "atoms_in_the_cell": {"As": 32, "Ge": 36, "Te": 35}, "structure": {"method": "A learned potential's quench, last relaxed in r²SCAN+rVV10 by our DFT code.", "cubic_cell_side_angstrom": 14.362, "positions_angstrom": {"As": [[4.27, 6.61, 3.37], [0.88, 3.93, 12.27], [6.02, 2.13, 0.14], [10.55, 9.97, 7.38], [4.25, 3.84, 14.16], [10.55, 10.23, 11.0], [5.81, 5.48, 0.79], [11.69, 5.45, 3.47], [10.54, 9.53, 13.34], [4.92, 7.97, 6.49], [12.65, 6.18, 7.65], [5.37, 9.41, 8.44], [2.44, 7.11, 14.29], [7.54, 10.96, 5.44], [3.77, 1.29, 2.77], [12.6, 10.49, 14.24], [7.95, 2.9, 13.18], [13.78, 13.31, 9.44], [0.25, 0.63, 2.67], [0.87, 4.09, 2.26], [14.14, 9.7, 12.53], [11.39, 4.08, 7.18], [9.19, 11.26, 0.07], [1.84, 1.99, 1.31], [6.34, 5.99, 11.18], [10.03, 11.21, 5.33], [0.23, 13.75, 13.21], [13.18, 2.41, 6.78], [2.22, 5.99, 11.6], [13.6, 7.9, 4.93], [0.87, 11.85, 11.74], [12.36, 6.35, 10.11]], "Ge": [[6.07, 13.0, 4.55], [3.35, 13.27, 1.82], [2.16, 6.23, 2.21], [7.62, 4.33, 4.9], [0.8, 9.61, 5.99], [4.32, 4.73, 11.83], [8.03, 10.41, 2.16], [7.23, 11.25, 8.01], [12.35, 12.79, 13.48], [6.71, 1.27, 7.87], [12.36, 0.75, 8.41], [0.87, 13.03, 1.2], [10.73, 1.89, 3.92], [1.59, 9.43, 14.19], [5.38, 0.09, 13.19], [7.11, 8.54, 5.56], [12.88, 11.57, 7.77], [7.22, 11.43, 13.0], [5.25, 12.35, 0.32], [4.61, 2.72, 10.51], [4.83, 7.6, 14.34], [9.33, 14.35, 4.98], [10.38, 7.44, 4.1], [12.36, 1.33, 2.03], [3.66, 12.69, 9.84], [14.19, 4.71, 0.09], [9.7, 3.33, 9.0], [7.39, 5.29, 13.33], [10.94, 7.69, 6.56], [4.73, 5.28, 7.22], [10.36, 4.63, 1.53], [3.02, 8.37, 4.82], [10.24, 4.08, 4.98], [2.45, 12.96, 6.16], [13.53, 4.16, 10.47], [0.19, 7.71, 2.67]], "Te": [[7.4, 4.91, 7.61], [5.34, 13.25, 7.62], [7.1, 1.59, 5.23], [11.07, 9.85, 3.28], [3.3, 0.85, 11.79], [0.6, 3.65, 8.3], [4.16, 4.41, 4.71], [14.17, 9.38, 8.51], [11.75, 2.16, 10.61], [2.64, 1.11, 5.11], [9.95, 5.57, 10.49], [2.71, 6.17, 8.96], [13.1, 7.1, 0.49], [1.72, 14.28, 8.6], [3.17, 11.05, 12.85], [9.51, 6.52, 14.32], [3.74, 11.7, 3.95], [7.97, 9.64, 11.13], [7.84, 7.26, 3.41], [7.22, 13.61, 11.55], [5.29, 9.53, 1.68], [1.26, 6.52, 5.83], [8.8, 2.69, 2.24], [2.98, 10.44, 8.31], [10.97, 12.83, 11.21], [0.88, 10.24, 2.23], [7.24, 2.5, 10.68], [14.19, 12.24, 5.52], [10.06, 14.09, 7.62], [12.06, 3.13, 0.03], [5.07, 8.21, 11.8], [7.25, 13.13, 2.09], [10.86, 13.79, 1.02], [8.51, 7.79, 7.73], [4.21, 2.47, 7.93]]}}, "density": {"method": "The volume that VASP's r²SCAN+rVV10 gave after the learned potential's quench.", "known_error": "It was about 4% under the measured density in 32 chalcogenide glasses and films.", "g_per_cm3": 5.31}, "thermal_conductivity": {"method": "Calculated by the harmonic theory of Allen and Feldman, in r²SCAN+rVV10 without spin, by our plane-wave PAW DFT code. That relaxed the cell's atoms again at its volume, to 0.003 eV/Å, and found its force constants by perturbation theory, at 300 eV and Γ. They were interpolated to 4×4×4 wavevectors. The long-ranged forces of the Born charges are left out in this cell, where the filled and empty levels at that k-point, which may be a defect's, lie within 0.5 eV, and the levels there are smeared by 0.05 eV. A mode's diffusivity sums its couplings to the others by the heat flux, and we gave that sum's delta function a Gaussian's standard deviation of 0.38 meV, which is four spacings of the lower half of the modes. The modes have Bose–Einstein statistics, and the structure is frozen at every temperature. Anharmonicity, the long free paths of sound waves, any electrons' heat and a film's interfaces are left out.", "known_error": "It usually reads low, and it failed its check on changes. For about 35 chalcogenide glasses and films at room temperature, it gave a median of about 0.75 of the measured value, and 0.6 to 1.15 for eight in ten. Most bulk selenides read about 0.7, as did Ge₂Sb₂Te₅, the best-measured film, while one laboratory's films and two Te-rich glasses mostly read high. It followed the changes among bulk Ge–Ga–Se glasses, but among like tellurides it did worse than assuming none. Other temperatures are unchecked, and many such glasses soften or crystallise below 600 K.", "at_300_k_w_per_m_k": 0.167, "along_x_y_and_z_at_300_k_w_per_m_k": [0.178, 0.173, 0.149], "by_temperature_w_per_m_k": {"100 K": 0.152, "150 K": 0.161, "200 K": 0.164, "250 K": 0.166, "300 K": 0.167, "400 K": 0.168, "500 K": 0.168, "600 K": 0.169}, "notes_on_the_results": {"cautions": ["It had an imaginary mode of 7.8 cm⁻¹ at Γ, and was pushed along that and relaxed again."]}}, "run_times": ["r²SCAN+rVV10 relaxation, perturbation theory and Allen–Feldman sums in our DFT code (103 atoms): 2,318 s on 16 vCPUs (AMD EPYC)."]}